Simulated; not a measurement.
{"material": "amorphous SiO₂/largely crystalline HfO₂ with an oxide layer of 75% Al and 25% Hg", "family": "dipole layers between amorphous silica and largely crystalline hafnia", "design": {"dopant": "Al", "codopant": "Hg", "share": 25}, "added_cations_1e14_per_cm2": {"Al": 5.44, "Hg": 1.81}, "method": "Learned potentials made this structure. NEP89 quenched the two films, and PET-MAD relaxed them, and then, with every mass set to 25 u, melted the middle of the stack at 5000 K, held it at 3200 K for 4.5 ps, cooled it to 1400 K in 9 ps and then to 100 K, and relaxed it. r²SCAN at 500 eV (PAW, Γ point, dipole correction) then relaxed it for up to 12 steps, towards 0.12 eV/Å. Atoms tagged 0 stayed where the potentials put them, and those tagged 2 moved as one body. The undoped stacks' and crystalline oxides' values were calculated beforehand in the DFT code, with the same PAW files. A threshold shift is the vacuum step of a blank, which is the same stack with a layer of HfO₂, less this stack's.", "check_against_measurements": "This method missed its check: for six elements, differences between mean shifts were 0.32 V off, where 0.25 was allowed and predicting no change gives 0.44. That supports a large change's direction, and not its size. The other quantities are unchecked. Measured with Al alone, in other stacks: +40 mV for each 10¹⁴/cm² (Suarez-Segovia et al., IEEE Electron Device Letters), and +0.12 V for 0.56 nm of its oxide (Zheng et al., IEEE Transactions on Electron Devices, 2022). No measured shift was compared for Hg.", "limits": "There is no silicon channel, gate metal or fixed charge, and the layer was put at the interface by hand. The potentials have no explicit long-range electrostatics. PET-MAD's energies favour large dipoles more than r²SCAN's do, so it probably exaggerates differences between layers. The slab's free faces can set its gap. The melt's height is fixed by an assumed volume for each oxide, which the added thickness mostly repeats.", "note": "This is one small glass. Its step scatters from glass to glass by 0.6 to 1.2 V, depending on the layer, so only the mean of many is a prediction. A state's shares are as the DFT code divides it among the atoms, and another division would give other shares.", "zero_of_the_shifts": "The blank only adds HfO₂ to HfO₂, which should shift nothing, yet its vacuum step lies 0.26 ± 0.05 V from that of the stack with no layer, for an unknown cause. So the zero of these shifts is unsure by about that much, and those from the blank were mostly more negative than the measured ones.", "threshold_shift_of_all_cells_V": {"mean": -0.363, "standard_error": 0.088, "cells": 101, "mean_from_the_stack_with_no_layer": -0.082}, "r2SCAN": {"vacuum_step_hafnia_less_silica_eV": -0.611, "slab_gap_eV": 1.394, "highest_filled_state_shares": {"O": 0.95, "Si": 0.01, "Hf": 0.04, "Al": 0.0, "Hg": 0.0}, "lowest_empty_state_shares": {"O": 0.45, "Si": 0.03, "Hf": 0.0, "Al": 0.02, "Hg": 0.5}, "threshold_shift_V": -0.811, "largest_force_left_eV_per_angstrom": 0.345, "dopants": {"Al": {"effective_coordination_number": 3.91, "oxygen_bond_angstrom": 1.772, "share_of_its_oxygens_on_Si": 0.55, "share_of_its_oxygens_on_Hf": 0.55}, "Hg": {"effective_coordination_number": 2.0, "oxygen_bond_angstrom": 2.094, "share_of_its_oxygens_on_Si": 0.5, "share_of_its_oxygens_on_Hf": 0.5}}, "Si_O_Si_bridges": 40, "oxygens_on_one_Si": 16, "O_O_bonds": 0}, "structure_from_the_learned_potentials": {"cell_angstrom": [10.5, 10.5, 29.0], "elements": "O O Si O O O O O O Si Si O Si Si Si O O O Si O O O Si O O O Si Si O O Si O O O Si O Si O O Si O O O O O Si O Si O Si Si O O Si Si Si O O O O O Si O O O O Si Si O O O O Hf Hf O Hf O O Hf O Hf O O Hf Hf O Hf O Hf O O O O O O Hf O O O O O Hf O Hf O O Hf Hf O O Hf O O O O O O O O O Hf O O O O Hf O O Hf Hf Hf O O Hf O Hf Hf O O O O O Hf O Al O O O O Al Hg O O Hg Al O Al Al O O O O Al", "tags": "1000010001111101010001000001111010010001110111011001110010010001001010101112121211112221212222111111221111212121222121221211221211112222222211221111111111111111111", "positions_angstrom": [[7.896, 8.95, 12.175], [2.27, 1.735, 8.555], [4.449, 5.534, 6.358], [8.019, 7.15, 5.365], [8.524, 3.012, 6.59], [10.165, 5.234, 10.617], [5.318, 6.712, 5.617], [0.569, 9.319, 8.805], [6.514, 10.289, 7.855], [2.829, 0.775, 9.775], [4.92, 6.09, 12.769], [6.058, 8.527, 10.024], [9.601, 4.103, 11.663], [0.673, 1.455, 12.086], [6.81, 8.898, 8.673], [6.132, 8.373, 15.405], [5.598, 1.404, 5.992], [8.349, 9.054, 9.268], [6.651, 0.181, 6.257], [6.735, 7.722, 7.563], [9.37, 0.597, 8.009], [3.126, 3.444, 12.123], [8.494, 4.187, 7.702], [1.124, 5.967, 8.481], [9.398, 8.479, 7.056], [2.342, 7.92, 7.334], [1.857, 1.486, 6.967], [6.796, 3.45, 12.483], [4.249, 1.144, 10.399], [4.822, 4.288, 10.203], [0.134, 7.863, 14.851], [7.057, 4.287, 8.402], [7.494, 2.873, 13.819], [2.818, 5.676, 6.264], [5.484, 4.293, 8.747], [10.491, 2.769, 11.409], [4.62, 2.615, 6.49], [8.17, 0.663, 5.82], [8.886, 5.684, 7.286], [6.416, 8.685, 11.642], [1.4, 1.91, 13.587], [5.794, 4.693, 12.791], [1.88, 10.378, 6.736], [5.845, 7.308, 12.261], [2.041, 4.272, 9.949], [0.537, 4.688, 9.376], [4.791, 5.529, 7.953], [3.357, 4.474, 10.953], [3.995, 1.051, 13.099], [1.972, 9.331, 7.969], [1.638, 6.504, 7.014], [6.078, 2.165, 11.819], [10.034, 0.414, 12.381], [5.447, 9.726, 16.028], [9.27, 1.555, 6.686], [6.573, 7.714, 5.943], [4.356, 6.413, 14.23], [0.367, 1.914, 6.408], [4.869, 4.063, 5.758], [3.719, 2.95, 15.098], [4.868, 2.918, 8.092], [9.285, 6.987, 6.404], [3.149, 9.836, 8.961], [8.191, 8.489, 17.788], [9.59, 3.572, 8.73], [6.321, 9.27, 5.47], [4.977, 0.97, 11.857], [9.541, 9.507, 8.312], [1.748, 0.836, 11.005], [3.066, 2.214, 6.17], [3.64, 5.918, 11.702], [0.346, 6.641, 6.012], [4.873, 2.615, 19.689], [8.081, 4.892, 19.425], [6.284, 5.879, 19.914], [2.911, 0.67, 22.098], [6.283, 0.7, 19.991], [8.161, 9.762, 21.619], [4.523, 9.934, 19.176], [6.41, 7.357, 23.632], [9.421, 9.723, 16.719], [8.361, 0.892, 17.36], [9.853, 5.727, 20.063], [4.931, 2.782, 16.599], [9.91, 5.918, 22.109], [2.907, 4.543, 23.583], [8.164, 3.253, 23.205], [5.872, 0.721, 15.531], [4.662, 8.504, 23.203], [2.768, 9.964, 18.124], [1.162, 7.034, 21.817], [4.659, 1.788, 21.812], [4.661, 7.036, 21.814], [2.909, 9.794, 23.566], [0.689, 6.36, 15.052], [4.507, 6.162, 18.741], [1.3, 4.019, 15.546], [3.157, 0.922, 20.067], [0.966, 8.978, 15.708], [8.765, 10.439, 14.797], [9.909, 7.356, 23.632], [2.911, 5.917, 22.109], [0.211, 9.919, 18.107], [1.022, 4.634, 19.378], [3.195, 6.468, 16.752], [9.308, 3.325, 19.007], [6.41, 5.92, 22.106], [1.375, 0.848, 18.917], [9.915, 2.103, 23.626], [4.372, 8.004, 19.331], [8.161, 8.507, 23.204], [2.81, 5.587, 19.866], [8.166, 4.512, 21.626], [1.165, 1.787, 21.807], [1.156, 9.759, 21.619], [6.776, 3.163, 19.602], [6.413, 9.799, 23.575], [8.243, 5.712, 17.717], [4.666, 9.76, 21.62], [9.916, 4.546, 23.583], [8.241, 1.712, 19.191], [2.911, 2.1, 23.632], [5.615, 6.488, 17.011], [0.794, 5.477, 17.69], [4.656, 4.51, 21.626], [4.66, 3.253, 23.207], [9.222, 7.941, 15.671], [6.411, 4.546, 23.577], [9.764, 4.648, 14.993], [7.784, 1.725, 15.38], [7.513, 6.924, 16.393], [4.515, 4.016, 18.253], [8.159, 7.036, 21.815], [9.913, 0.668, 22.099], [6.411, 2.106, 23.628], [1.161, 8.503, 23.203], [6.411, 0.671, 22.1], [2.913, 7.354, 23.635], [9.91, 9.797, 23.574], [8.162, 1.787, 21.812], [1.6, 1.047, 16.428], [9.886, 0.852, 20.002], [1.164, 3.252, 23.205], [1.161, 4.508, 21.624], [1.782, 5.571, 16.285], [4.663, 1.498, 18.086], [10.352, 8.355, 13.369], [8.089, 5.624, 15.049], [1.548, 2.797, 18.835], [0.978, 2.297, 15.37], [8.161, 8.904, 19.716], [3.852, 9.21, 15.748], [5.584, 10.001, 12.021], [1.445, 7.729, 11.339], [3.167, 2.474, 13.523], [6.825, 3.082, 16.5], [4.495, 7.234, 15.746], [9.14, 9.66, 13.141], [9.7, 2.628, 15.43], [9.984, 4.635, 13.119], [5.684, 9.647, 17.618], [8.005, 3.935, 11.488], [2.303, 9.881, 16.429]]}, "structure_after_r2SCAN": {"cell_angstrom": [10.5, 10.5, 29.0], "elements": "O O Si O O O O O O Si Si O Si Si Si O O O Si O O O Si O O O Si Si O O Si O O O Si O Si O O Si O O O O O Si O Si O Si Si O O Si Si Si O O O O O Si O O O O Si Si O O O O Hf Hf O Hf O O Hf O Hf O O Hf Hf O Hf O Hf O O O O O O Hf O O O O O Hf O Hf O O Hf Hf O O Hf O O O O O O O O O Hf O O O O Hf O O Hf Hf Hf O O Hf O Hf Hf O O O O O Hf O Al O O O O Al Hg O O Hg Al O Al Al O O O O Al", "tags": "1000010001111101010001000001111010010001110111011001110010010001001010101112121211112221212222111111221111212121222121221211221211112222222211221111111111111111111", "positions_angstrom": [[7.758, 8.534, 12.118], [2.27, 1.735, 8.555], [4.449, 5.534, 6.358], [8.019, 7.15, 5.365], [8.524, 3.012, 6.59], [10.189, 5.128, 10.672], [5.318, 6.712, 5.617], [0.569, 9.319, 8.805], [6.514, 10.289, 7.855], [2.801, 0.759, 9.747], [4.615, 6.1, 12.711], [5.976, 8.496, 9.968], [9.471, 3.973, 11.663], [0.464, 1.231, 11.928], [6.81, 8.898, 8.673], [5.751, 8.076, 15.248], [5.598, 1.404, 5.992], [8.342, 9.051, 9.276], [6.651, 0.181, 6.257], [6.735, 7.722, 7.563], [9.37, 0.597, 8.009], [2.981, 3.354, 12.059], [8.494, 4.187, 7.702], [1.124, 5.967, 8.481], [9.398, 8.479, 7.056], [2.342, 7.92, 7.334], [1.857, 1.486, 6.967], [6.652, 3.55, 12.525], [4.216, 1.161, 10.352], [4.717, 4.327, 10.186], [-0.165, 7.504, 14.752], [7.057, 4.287, 8.402], [7.383, 2.904, 13.816], [2.818, 5.676, 6.264], [5.484, 4.293, 8.747], [10.17, 2.536, 11.334], [4.62, 2.615, 6.49], [8.17, 0.663, 5.82], [8.886, 5.684, 7.286], [6.257, 8.627, 11.583], [1.16, 1.684, 13.391], [5.598, 4.804, 12.772], [1.88, 10.378, 6.736], [5.345, 7.41, 12.158], [1.925, 4.099, 9.829], [0.454, 4.639, 9.308], [4.791, 5.529, 7.953], [3.203, 4.3, 10.828], [3.825, 0.89, 12.946], [1.972, 9.331, 7.969], [1.638, 6.504, 7.014], [5.875, 2.304, 11.863], [9.964, 0.018, 12.127], [5.084, 9.422, 15.894], [9.27, 1.555, 6.686], [6.573, 7.714, 5.943], [3.788, 6.382, 14.045], [0.367, 1.914, 6.408], [4.869, 4.063, 5.758], [3.527, 2.8, 14.905], [4.868, 2.918, 8.092], [9.285, 6.987, 6.404], [3.149, 9.836, 8.961], [7.862, 8.119, 17.529], [9.59, 3.572, 8.73], [6.321, 9.27, 5.47], [4.923, 0.989, 11.807], [9.541, 9.507, 8.312], [1.651, 0.773, 10.902], [3.066, 2.214, 6.17], [3.241, 5.844, 11.593], [0.346, 6.641, 6.012], [4.288, 2.222, 19.524], [7.523, 4.46, 19.216], [5.742, 5.459, 19.693], [2.341, 0.23, 21.88], [5.751, 0.265, 19.789], [7.591, 9.322, 21.401], [4.037, 9.554, 19.014], [5.84, 6.917, 23.414], [9.023, 9.411, 16.471], [7.912, 0.504, 17.108], [9.3, 5.303, 19.827], [4.564, 2.444, 16.484], [9.341, 5.478, 21.891], [2.337, 4.104, 23.364], [7.594, 2.813, 22.987], [5.554, 0.394, 15.357], [4.092, 8.065, 22.985], [2.265, 9.58, 18.017], [0.592, 6.594, 21.598], [4.09, 1.349, 21.594], [4.092, 6.596, 21.596], [2.339, 9.354, 23.348], [0.399, 6.028, 14.928], [4.013, 5.766, 18.54], [1.028, 3.659, 15.313], [2.67, 0.577, 19.88], [0.622, 8.661, 15.526], [8.532, 10.211, 14.512], [9.34, 6.916, 23.414], [2.341, 5.477, 21.891], [-0.201, 9.673, 17.821], [0.456, 4.241, 19.164], [2.754, 6.143, 16.634], [8.717, 2.883, 18.785], [5.84, 5.48, 21.888], [0.817, 0.44, 18.948], [9.345, 1.664, 23.407], [3.918, 7.621, 19.066], [7.591, 8.068, 22.986], [2.249, 5.183, 19.607], [7.596, 4.072, 21.408], [0.595, 1.348, 21.589], [0.587, 9.32, 21.4], [6.195, 2.736, 19.414], [5.843, 9.36, 23.357], [7.751, 5.323, 17.509], [4.096, 9.321, 21.402], [9.346, 4.106, 23.365], [7.648, 1.29, 18.982], [2.341, 1.66, 23.414], [5.193, 6.148, 16.801], [0.196, 4.959, 17.368], [4.087, 4.07, 21.408], [4.09, 2.813, 22.989], [8.836, 7.684, 15.279], [5.842, 4.107, 23.359], [9.378, 4.296, 15.005], [7.437, 1.442, 15.246], [7.104, 6.596, 16.215], [4.006, 3.64, 18.059], [7.59, 6.597, 21.597], [9.343, 0.229, 21.881], [5.841, 1.666, 23.41], [0.591, 8.064, 22.985], [5.841, 0.231, 21.882], [2.344, 6.914, 23.417], [9.34, 9.358, 23.356], [7.592, 1.348, 21.594], [1.355, 0.712, 16.076], [9.288, 0.402, 19.787], [0.594, 2.812, 22.987], [0.591, 4.068, 21.406], [1.421, 5.154, 16.155], [4.159, 1.113, 17.882], [10.297, 7.884, 13.134], [7.786, 5.387, 14.838], [0.953, 2.366, 18.687], [0.649, 1.968, 15.176], [7.728, 8.521, 19.481], [3.477, 8.905, 15.645], [5.778, 10.13, 11.933], [1.408, 6.804, 12.303], [2.914, 2.27, 13.394], [6.484, 2.715, 16.421], [4.05, 7.003, 15.678], [8.973, 9.4, 12.968], [9.384, 2.272, 15.369], [9.896, 4.403, 13.132], [5.298, 9.322, 17.481], [7.851, 4.021, 11.497], [1.914, 9.586, 16.316]]}, "run_times": ["melt and quench of 2 cells with the learned potential PET-MAD, 64 runs (163 atoms): 2,232 to 5,127 s each on 4 vCPUs (AMD EPYC, Intel Xeon).", "r²SCAN relaxation, 123 runs (163 atoms): 96 to 1,731 s each on 16 vCPUs (AMD EPYC, Intel Xeon).", "HSE06 single point, 3 runs (163 atoms): 412 to 767 s each on 16 vCPUs (AMD EPYC, Intel Xeon)."]}